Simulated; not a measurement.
{"formula": "MnNb4O12", "space_group": "P1", "property": "band gap", "method": {"name": "HSE06, without phonons or spin–orbit coupling", "program": "dft", "known_error": "In our tests on 44 magnetic insulators of 3d metals, HSE06 missed the measured gap, mostly an edge of absorption, by 0.7 eV on average, and was usually too wide."}, "notes": ["Excitations within a partly filled d shell can absorb light far below this gap.", "The remaining notes are on the crystal's structure and ground state.", "r²SCAN+U can choose the wrong magnetic order, or give one to a crystal that really has none."], "structure": {"cell": {"a": 5.067, "b": 5.544, "c": 7.592, "alpha": 83.86, "beta": 88.9, "gamma": 89.72}, "sites": [["Mn", "1a", 0.0003, -0.001, 0.0002], ["Nb", "1a", 0.0119, 0.6032, 0.7944], ["Nb", "1a", 0.4707, 0.1175, 0.2945], ["Nb", "1a", 0.5098, 0.1384, 0.7801], ["Nb", "1a", 0.9732, 0.6076, 0.3171], ["O", "1a", 0.1029, 0.6827, 0.0587], ["O", "1a", 0.1865, 0.9547, 0.7784], ["O", "1a", 0.1899, 0.3416, 0.3588], ["O", "1a", 0.2998, 0.8417, 0.3687], ["O", "1a", 0.3232, 0.138, 0.055], ["O", "1a", 0.3353, 0.4616, 0.7553], ["O", "1a", 0.6047, 0.1281, 0.5534], ["O", "1a", 0.6851, 0.4496, 0.2565], ["O", "1a", 0.7236, 0.8578, 0.8804], ["O", "1a", 0.8155, 0.9711, 0.2159], ["O", "1a", 0.8363, 0.3024, 0.8892], ["O", "1a", 0.8769, 0.6437, 0.5706]], "relaxed_in": "r²SCAN+U (U = 1.7 eV on Mn)", "starting_structure": "a calculated one from the Materials Project"}, "values": {"band_gap_eV": 3.43, "gap_type": null, "least_direct_gap_eV": null, "sizes_of_the_largest_moments_within_atomic_spheres_μB": {"Mn": 2.57}}, "ground_state": {"method": "r²SCAN+U", "program": "dft", "energy_above_hull_meV_per_atom": 53, "band_gap_eV": 2.34, "magnetic_order": "antiferromagnetic"}, "notes_on_the_results": {"notes": ["Whether the gap is direct is left open, since the calculated cell, of 34 atoms, is nearly 4 copies of a smaller one, whose bands it folds together."]}, "run_times": {"this_property": ["HSE06 single point with band energies (34 atoms, 3×3×3 k-mesh, bands at 10 k-points, spin-polarised): 2.1 min on 32 vCPUs (Intel Xeon)."]}}